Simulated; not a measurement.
{"formula": "CoPd2Pt", "space_group": "P4mm", "property": "surface energy and work function", "of": {"face": "(1 0 0)", "terminations": ["CoPd, with PdPt at 1.36 Å beneath it as cut", "PdPt, with CoPd at 1.36 Å beneath it as cut"]}, "method": {"name": "r²SCAN on a slab", "program": "dft", "known_error": "In our r²SCAN tests on four faces of Fe and Ni, work functions were 0.25 to 1.0 eV too low, and Fe's mean surface energy matched measurement; other magnets' are untested."}, "notes": ["The slab was started in the crystal's magnetic order, and no other was tried at the face.", "The surface stress is rough: in our test on one face of a metal, it went from 0.8 to 1.9 N/m with the mesh and the thickness.", "The moments are sizes, for each element's outermost atoms, however deep those lie. Each is within a sphere whose radius is about 0.4 of its atom's shortest bond, so a change in that bond at the face changes the value by that alone.", "The cut breaks 19.2 Pd–Pd (2.71 to 2.81 Å), 9.6 Co–Pd (2.62 Å), 9.6 Co–Pt (2.61 Å), 9.6 Pd–Pt (2.82 Å), 4.8 Co–Co (2.71 Å) and 4.8 Pt–Pt (2.71 Å) bonds per nm², for the two new faces together.", "The slab's two sides differ, so its energy and stress are their means, and any pair of numbers is in the order of the terminations.", "The slab is bare and stoichiometric. A learned potential (PET-OMat) chose its cut and starting positions, from which r²SCAN relaxed it, with its middle held. A reconstruction may have been missed, and no other thickness was tried.", "The values leave out spin–orbit coupling.", "The remaining notes are on the crystal's structure and ground state.", "r²SCAN puts the magnetic metals Cr, Fe and Co too low in energy beside many of their compounds, so one that has been made can seem unstable, most of all where that element is among its competing phases.", "r²SCAN can give a metal moments that are too large, or that the real one lacks, and can choose the wrong order."], "values": {"mean_surface_energy_J_per_m2": 1.91, "work_function_eV": [4.46, 4.74], "mean_tensile_surface_stress_averaged_over_directions_N_per_m": 1.0, "outer_atoms_move_out_from_slab_middle_A": [{"Co": -0.32, "Pd": -0.03}, {"Pd": -0.04, "Pt": -0.08}], "moment_within_spheres_of_topmost_atoms_μB": [{"Co": 2.27, "Pd": 0.27, "Pt": 0.39}, {"Co": 2.28, "Pd": 0.36, "Pt": 0.35}], "their_moment_within_spheres_in_the_crystal_μB": [{"Co": 2.27, "Pd": 0.2, "Pt": 0.36}, {"Co": 2.27, "Pd": 0.37, "Pt": 0.36}]}, "structure": {"cell": {"a": 2.713, "c": 7.678}, "sites": [["Co", "1a", 0, 0, 0], ["Pd", "1a", 0, 0, 0.4997], ["Pd", "1b", 0.5, 0.5, 0.2325], ["Pt", "1b", 0.5, 0.5, 0.7695]], "relaxed_in": "r²SCAN", "starting_structure": "a calculated one from the Alexandria database", "slab": {"atoms": 16, "thickness_A": 10.9, "surface_cell": {"a": 2.71, "b": 7.68, "gamma": 90.0}}}, "ground_state": {"method": "r²SCAN", "program": "dft", "energy_above_hull_meV_per_atom": 5, "magnetic_order": "ferromagnetic"}, "notes_on_the_results": {"notes": ["Another cut of this face gives 1.9 J/m².", "Another cut of this face gives 1.88 J/m²."]}, "run_times": {"this_property": ["The learned potential PET-OMat, first guess at the structure, which DFT may not use (4 atoms): 8 s on 4 vCPUs (Intel Xeon).", "The learned potential PET-OMat, screening and relaxations of candidate slabs, 3 runs (at most 96 atoms): from 26 s (1 face) to 2.1 min (14 faces) on 16 vCPUs (AMD EPYC), summing to 3.1 min.", "r²SCAN relaxation in a fixed cell, 6 runs (spin-polarised, cell with vacuum): from 26 s (8 atoms, 196 k-points, 4 steps) to 2.6 min (32 atoms, 42 k-points, 6 steps) on 16 vCPUs, summing to 9.8 min.", "r²SCAN single point, 4 runs (spin-polarised): from 79 s (4 atoms, 3,600 k-points) to 4.0 min (4 atoms, 3,640 k-points) on 4 vCPUs (Intel Xeon), summing to 12 min.", "r²SCAN single point, 6 runs (spin-polarised): from 54 s (16 atoms, 140 k-points, cell with vacuum) to 4.0 min (32 atoms, 80 k-points, cell with vacuum) on 16 vCPUs, summing to 12 min.", "Together these used 7.4 vCPU-hours.", "These runs were for 6 cuts of its faces together."]}}